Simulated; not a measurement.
{"material": "amorphous SiO₂/largely crystalline HfO₂ with an oxide layer of 50% Cs and 50% Nb", "family": "dipole layers between amorphous silica and largely crystalline hafnia", "design": {"dopant": "Cs", "codopant": "Nb", "share": 50}, "added_cations_1e14_per_cm2": {"Cs": 3.63, "Nb": 3.63}, "method": "Learned potentials made this structure. NEP89 quenched the two films, and PET-MAD relaxed them, and then, with every mass set to 25 u, melted the middle of the stack at 5000 K, held it at 3200 K for 4.5 ps, cooled it to 1400 K in 9 ps and then to 100 K, and relaxed it. r²SCAN at 500 eV (PAW, Γ point, dipole correction) then relaxed it for up to 12 steps, towards 0.12 eV/Å. Atoms tagged 0 stayed where the potentials put them, and those tagged 2 moved as one body. The undoped stacks' and crystalline oxides' values were calculated beforehand in the DFT code, with the same PAW files. A threshold shift is the vacuum step of a blank, which is the same stack with a layer of HfO₂, less this stack's.", "check_against_measurements": "This method missed its check: for six elements, differences between mean shifts were 0.32 V off, where 0.25 was allowed and predicting no change gives 0.44. That supports a large change's direction, and not its size. The other quantities are unchecked. No measured shift was compared for Cs. No measured shift was compared for Nb.", "limits": "There is no silicon channel, gate metal or fixed charge, and the layer was put at the interface by hand. The potentials have no explicit long-range electrostatics. PET-MAD's energies favour large dipoles more than r²SCAN's do, so it probably exaggerates differences between layers. The slab's free faces can set its gap. The melt's height is fixed by an assumed volume for each oxide, which the added thickness mostly repeats.", "note": "This is one small glass. Its step scatters from glass to glass by 0.6 to 1.2 V, depending on the layer, so only the mean of many is a prediction. A state's shares are as the DFT code divides it among the atoms, and another division would give other shares.", "zero_of_the_shifts": "The blank only adds HfO₂ to HfO₂, which should shift nothing, yet its vacuum step lies 0.26 ± 0.05 V from that of the stack with no layer, for an unknown cause. So the zero of these shifts is unsure by about that much, and those from the blank were mostly more negative than the measured ones.", "threshold_shift_of_all_cells_V": {"mean": -1.12, "standard_error": 0.103, "cells": 126, "mean_from_the_stack_with_no_layer": -0.86}, "r2SCAN": {"vacuum_step_hafnia_less_silica_eV": 1.755, "slab_gap_eV": 2.294, "highest_filled_state_shares": {"O": 0.93, "Si": 0.0, "Hf": 0.04, "Nb": 0.01, "Cs": 0.02}, "lowest_empty_state_shares": {"O": 0.73, "Si": 0.26, "Hf": 0.0, "Nb": 0.0, "Cs": 0.01}, "threshold_shift_V": -2.926, "largest_force_left_eV_per_angstrom": 0.08, "dopants": {"Cs": {"effective_coordination_number": 5.03, "oxygen_bond_angstrom": 3.004, "share_of_its_oxygens_on_Si": 0.16, "share_of_its_oxygens_on_Hf": 0.63}, "Nb": {"effective_coordination_number": 4.15, "oxygen_bond_angstrom": 1.894, "share_of_its_oxygens_on_Si": 0.0, "share_of_its_oxygens_on_Hf": 0.78}}, "Si_O_Si_bridges": 48, "oxygens_on_one_Si": 0, "O_O_bonds": 0}, "structure_from_the_learned_potentials": {"cell_angstrom": [10.5, 10.5, 30.0], "elements": "O O O O O Si Si O O O O O O O Si O O Si O O O Si Si Si Si O O Si O O O Si O Si O O O O O O O Si O O O Si O Si O O Si Si O O Si O Si O O Si Si O O O Si O Si O O Si O Si Hf Hf Hf Hf Hf O O O O Hf O O Hf O Hf Hf Hf O O O O Hf O Hf O O O O O O O O O O O O O O O Hf Hf O Hf O Hf O O O Hf O Hf O O O O Hf O Hf O Hf Hf Hf O O O O O O O O O Hf O O Nb O O Cs Nb O Nb O Nb O Cs O O O Cs Cs O O", "tags": "11101111001111100001111010001011000001101101100001000001001011000110000121212121212221212211122211122221221121121221221211112211111121221221221111111111111111111111", "positions_angstrom": [[2.877, 8.597, 12.558], [2.348, 7.488, 10.253], [2.155, 4.585, 9.978], [6.349, 4.383, 5.697], [7.067, 8.934, 9.314], [3.085, 7.241, 11.674], [1.853, 4.493, 11.558], [4.692, 7.133, 11.431], [3.03, 7.819, 6.049], [0.044, 4.913, 8.428], [10.349, 0.299, 9.879], [8.024, 3.487, 12.052], [8.613, 9.863, 11.607], [6.144, 5.078, 11.489], [2.422, 10.044, 11.958], [4.617, 9.996, 6.218], [5.6, 1.878, 5.703], [1.66, 4.864, 8.484], [2.139, 3.711, 7.452], [2.381, 5.881, 12.261], [7.361, 7.493, 11.426], [6.522, 3.512, 11.415], [2.458, 8.808, 9.319], [7.954, 4.515, 5.962], [6.099, 6.558, 10.872], [3.749, 8.804, 8.398], [10.024, 2.492, 7.383], [2.183, 3.877, 5.831], [6.498, 2.927, 9.9], [4.959, 3.397, 7.777], [0.82, 10.186, 12.29], [9.503, 3.191, 11.424], [3.728, 3.622, 5.401], [8.817, 10.15, 6.098], [9.662, 0.844, 5.366], [1.021, 2.878, 5.235], [1.15, 9.013, 8.396], [5.379, 2.655, 12.236], [6.271, 6.5, 9.262], [2.187, 6.271, 7.889], [0.252, 4.182, 11.836], [3.9, 2.178, 11.668], [5.723, 0.973, 8.176], [9.515, 8.346, 9.793], [2.588, 10.046, 10.348], [6.803, 7.678, 8.248], [1.872, 5.429, 5.422], [10.202, 9.527, 8.88], [5.679, 7.827, 7.079], [1.525, 8.019, 16.074], [5.149, 3.364, 6.149], [10.038, 2.383, 5.755], [9.385, 9.998, 7.599], [8.171, 4.303, 7.577], [5.798, 0.552, 6.594], [4.079, 2.079, 10.042], [9.48, 3.697, 8.325], [8.848, 3.365, 5.215], [9.82, 1.721, 12.018], [4.233, 8.568, 6.884], [8.111, 8.673, 10.564], [9.292, 3.158, 9.83], [7.244, 10.468, 6.214], [8.555, 5.945, 5.445], [9.135, 7.288, 6.164], [2.768, 3.268, 12.087], [5.294, 2.332, 8.96], [8.223, 7.359, 7.523], [0.26, 7.228, 6.342], [1.817, 6.752, 6.377], [8.934, 8.699, 5.363], [10.033, 0.231, 11.458], [0.93, 1.358, 24.349], [5.17, 4.775, 20.728], [3.525, 3.109, 23.264], [10.298, 8.377, 20.431], [8.773, 6.609, 23.24], [3.739, 3.16, 21.127], [2.409, 4.857, 22.968], [6.586, 6.646, 17.463], [7.654, 4.86, 22.956], [2.432, 3.058, 19.341], [4.896, 3.113, 24.737], [7.338, 10.103, 24.774], [6.19, 1.357, 24.36], [8.999, 10.184, 21.121], [3.526, 6.61, 23.261], [7.822, 3.122, 19.588], [8.771, 10.108, 23.239], [2.082, 3.106, 24.785], [6.287, 6.485, 20.637], [1.037, 6.728, 20.861], [6.307, 10.218, 20.664], [6.19, 4.858, 24.357], [10.14, 3.108, 24.715], [0.935, 4.856, 24.35], [9.262, 1.714, 18.938], [3.537, 6.547, 17.442], [9.08, 4.709, 19.148], [4.935, 1.365, 22.778], [4.936, 8.359, 22.777], [7.339, 6.609, 24.771], [2.081, 6.609, 24.777], [3.846, 10.161, 21.148], [7.655, 8.358, 22.953], [10.182, 1.362, 22.759], [5.24, 4.461, 16.081], [9.023, 3.038, 21.175], [10.183, 8.362, 22.76], [6.343, 3.143, 21.039], [3.828, 1.453, 19.194], [6.192, 8.356, 24.355], [7.865, 6.466, 19.161], [7.338, 3.11, 24.773], [0.934, 8.36, 24.348], [3.773, 6.48, 21.114], [3.524, 10.112, 23.26], [4.894, 10.112, 24.732], [7.279, 10.185, 17.363], [2.08, 10.109, 24.781], [2.647, 10.1, 19.491], [9.0, 6.63, 21.041], [5.189, 1.414, 20.662], [7.241, 8.414, 19.465], [10.141, 6.61, 24.715], [4.894, 6.61, 24.737], [1.083, 9.966, 20.894], [5.446, 8.381, 20.677], [1.519, 8.341, 18.932], [2.581, 6.638, 19.5], [1.472, 4.961, 19.151], [10.479, 4.938, 20.623], [8.772, 3.109, 23.241], [10.415, 1.195, 20.691], [2.407, 1.361, 22.965], [10.183, 4.857, 22.762], [9.617, 9.689, 18.82], [2.41, 8.362, 22.967], [4.933, 4.863, 22.778], [1.312, 1.204, 19.159], [10.138, 10.114, 24.714], [7.654, 1.358, 22.962], [9.632, 7.252, 18.547], [10.32, 8.65, 17.083], [3.988, 4.668, 19.04], [6.663, 1.543, 19.098], [5.186, 5.426, 17.537], [3.386, 0.796, 12.392], [9.127, 8.225, 15.74], [0.462, 5.236, 16.033], [0.134, 1.768, 17.368], [0.986, 3.085, 20.766], [7.743, 10.264, 19.054], [3.009, 10.09, 17.444], [3.229, 8.401, 16.714], [4.073, 8.373, 19.236], [4.836, 1.438, 16.297], [0.215, 0.146, 16.5], [1.692, 2.878, 17.357], [9.544, 2.7, 16.313], [8.362, 0.397, 14.737], [6.814, 7.17, 14.611], [4.382, 8.631, 15.398], [6.506, 4.603, 18.921]]}, "structure_after_r2SCAN": {"cell_angstrom": [10.5, 10.5, 30.0], "elements": "O O O O O Si Si O O O O O O O Si O O Si O O O Si Si Si Si O O Si O O O Si O Si O O O O O O O Si O O O Si O Si O O Si Si O O Si O Si O O Si Si O O O Si O Si O O Si O Si Hf Hf Hf Hf Hf O O O O Hf O O Hf O Hf Hf Hf O O O O Hf O Hf O O O O O O O O O O O O O O O Hf Hf O Hf O Hf O O O Hf O Hf O O O O Hf O Hf O Hf Hf Hf O O O O O O O O O Hf O O Nb O O Cs Nb O Nb O Nb O Cs O O O Cs Cs O O", "tags": "11101111001111100001111010001011000001101101100001000001001011000110000121212121212221212211122211122221221121121221221211112211111121221221221111111111111111111111", "positions_angstrom": [[2.87, 8.597, 12.552], [2.346, 7.491, 10.248], [2.17, 4.583, 9.965], [6.349, 4.383, 5.697], [7.072, 8.94, 9.295], [3.088, 7.247, 11.673], [1.864, 4.495, 11.553], [4.69, 7.158, 11.397], [3.03, 7.819, 6.049], [0.044, 4.913, 8.428], [10.342, 0.298, 9.872], [8.031, 3.523, 12.027], [8.599, 9.877, 11.58], [6.111, 5.068, 11.442], [2.419, 10.046, 11.966], [4.617, 9.996, 6.218], [5.6, 1.878, 5.703], [1.66, 4.864, 8.484], [2.139, 3.711, 7.452], [2.394, 5.88, 12.238], [7.365, 7.481, 11.396], [6.524, 3.514, 11.41], [2.456, 8.814, 9.329], [7.954, 4.515, 5.962], [6.092, 6.56, 10.865], [3.749, 8.804, 8.398], [10.024, 2.492, 7.383], [2.183, 3.877, 5.831], [6.51, 2.921, 9.889], [4.959, 3.397, 7.777], [0.815, 10.184, 12.268], [9.508, 3.204, 11.419], [3.728, 3.622, 5.401], [8.817, 10.15, 6.098], [9.662, 0.844, 5.366], [1.021, 2.878, 5.235], [1.15, 9.013, 8.396], [5.39, 2.647, 12.22], [6.261, 6.504, 9.246], [2.187, 6.271, 7.889], [0.262, 4.195, 11.797], [3.908, 2.177, 11.674], [5.723, 0.973, 8.176], [9.511, 8.34, 9.78], [2.591, 10.048, 10.35], [6.803, 7.678, 8.248], [1.872, 5.429, 5.422], [10.202, 9.527, 8.88], [5.679, 7.827, 7.079], [1.476, 8.145, 16.23], [5.149, 3.364, 6.149], [10.038, 2.383, 5.755], [9.385, 9.998, 7.599], [8.171, 4.303, 7.577], [5.798, 0.552, 6.594], [4.081, 2.082, 10.037], [9.48, 3.697, 8.325], [8.848, 3.365, 5.215], [9.823, 1.734, 11.998], [4.233, 8.568, 6.884], [8.11, 8.674, 10.562], [9.296, 3.153, 9.818], [7.244, 10.468, 6.214], [8.555, 5.945, 5.445], [9.135, 7.288, 6.164], [2.774, 3.268, 12.069], [5.296, 2.334, 8.972], [8.223, 7.359, 7.523], [0.26, 7.228, 6.342], [1.817, 6.752, 6.377], [8.934, 8.699, 5.363], [10.023, 0.238, 11.46], [0.837, 1.479, 24.487], [5.078, 4.891, 20.874], [3.431, 3.229, 23.402], [10.203, 8.503, 20.577], [8.68, 6.729, 23.379], [3.646, 3.282, 21.259], [2.315, 4.978, 23.107], [6.483, 6.755, 17.59], [7.56, 4.98, 23.094], [2.341, 3.177, 19.503], [4.802, 3.233, 24.876], [7.244, 10.223, 24.912], [6.096, 1.477, 24.498], [8.904, 10.302, 21.24], [3.432, 6.731, 23.4], [7.73, 3.245, 19.733], [8.678, 10.229, 23.378], [1.988, 3.227, 24.923], [6.193, 6.603, 20.768], [0.944, 6.859, 20.99], [6.229, 10.329, 20.821], [6.097, 4.979, 24.496], [10.046, 3.229, 24.854], [0.841, 4.976, 24.489], [9.173, 1.838, 19.086], [3.433, 6.632, 17.577], [8.988, 4.836, 19.296], [4.841, 1.485, 22.917], [4.842, 8.479, 22.915], [7.245, 6.729, 24.91], [1.987, 6.729, 24.916], [3.768, 10.25, 21.268], [7.561, 8.478, 23.091], [10.088, 1.482, 22.897], [5.156, 4.577, 16.201], [8.935, 3.161, 21.307], [10.089, 8.483, 22.899], [6.253, 3.264, 21.174], [3.738, 1.563, 19.349], [6.098, 8.476, 24.494], [7.762, 6.586, 19.302], [7.245, 3.23, 24.912], [0.84, 8.48, 24.487], [3.687, 6.62, 21.232], [3.43, 10.232, 23.399], [4.801, 10.232, 24.871], [7.26, 10.314, 17.495], [1.986, 10.23, 24.92], [2.553, 10.226, 19.629], [8.907, 6.765, 21.163], [5.106, 1.527, 20.817], [7.121, 8.533, 19.58], [10.047, 6.73, 24.853], [4.801, 6.731, 24.875], [0.997, 10.081, 21.03], [5.334, 8.503, 20.811], [1.432, 8.463, 19.042], [2.475, 6.762, 19.643], [1.382, 5.077, 19.3], [10.385, 5.06, 20.775], [8.678, 3.23, 23.379], [10.321, 1.318, 20.839], [2.313, 1.481, 23.104], [10.089, 4.977, 22.901], [9.554, 9.826, 18.953], [2.316, 8.483, 23.106], [4.839, 4.984, 22.916], [1.216, 1.322, 19.301], [10.045, 10.235, 24.853], [7.56, 1.478, 23.101], [9.524, 7.382, 18.658], [10.255, 8.772, 17.224], [3.906, 4.754, 19.169], [6.579, 1.646, 19.252], [5.086, 5.53, 17.67], [3.391, 0.795, 12.376], [9.092, 8.338, 15.84], [0.331, 5.354, 16.34], [0.042, 1.85, 17.526], [0.895, 3.204, 20.906], [7.656, 10.376, 19.212], [2.915, 10.234, 17.573], [3.172, 8.522, 16.904], [3.99, 8.497, 19.309], [4.867, 1.54, 16.592], [0.14, 0.251, 16.608], [1.579, 2.975, 17.498], [9.432, 2.781, 16.478], [8.315, 0.484, 14.894], [6.775, 7.264, 14.795], [4.323, 8.722, 15.575], [6.416, 4.716, 19.043]]}, "run_times": ["melt and quench of 2 cells with the learned potential PET-MAD, 64 runs (164 atoms): 2,175 to 7,073 s each on 4 vCPUs (AMD EPYC, Intel Xeon).", "r²SCAN relaxation, 127 runs (164 atoms): 113 to 1,420 s each on 16 vCPUs (AMD EPYC, Intel Xeon).", "HSE06 single point, 4 runs (164 atoms): 481 to 994 s each on 16 vCPUs (AMD EPYC, Intel Xeon)."]}